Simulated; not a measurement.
{"formula": "Ca2Bi2O5", "space_group": "P2_1/c", "property": "relaxed structure and formation energy", "method": {"name": "r²SCAN", "program": "dft", "known_error": "On oxides and halides in our tests, it missed measured formation enthalpies by 0.07 eV per atom and volumes by 1% on average. Its competing phases and elements may have used any of our builds. Put on one zero, their energies agreed within 0.13 meV per atom in nine of ten, but about one magnetic run in fifty ended in another state."}, "notes": ["The values with spin–orbit coupling rest on a further run, with no atom moved. All the others leave it out. In our tests on four compounds of Pb, formation energies lay 0.12 eV per atom below measured enthalpies on average without the coupling, and 0.03 below with it.", "The hull is built from a list of measured and predicted phases of these elements, in the same method. Most of those were relaxed by a learned potential and then loosely by DFT, which in a few left the potential's cell as it was.", "Without spin–orbit coupling, which lowers free atoms of Tl, Pb, Bi and Po, the cohesive energy is too high.", "A label such as O1 counts that element's sites, in the structure's order.", "The formation energy is relative to fcc Ca, rhombohedral Bi and O₂ molecules.", "With spin–orbit coupling a gap in r²SCAN is usually too narrow, so it needn't be nearer the real one than the gap without."], "caution": "Some of these results are doubtful; see the notes after them.", "values": {"formation_energy_eV_per_atom": -2.122, "energy_above_hull_meV_per_atom": 51, "cohesive_energy_eV_per_atom": 4.67, "band_gap_eV": 2.35, "gap_is_direct": true, "least_direct_gap_eV": 2.35, "density_g_per_cm3": 6.77, "volume_Å3_per_atom": 15.77, "magnetic_order": "none", "formation_energy_with_spin_orbit_eV_per_atom": -2.038, "band_gap_with_spin_orbit_eV": 2.2, "least_direct_gap_with_spin_orbit_eV": 2.2, "dimensions_of_bonding": 3, "is_polar": false, "nearest_neighbours_Å": {"Bi–O": 2.08, "Ca–O": 2.27}, "neighbours": {"Ca": "7 O (4 at 2.27 to 2.40 and 3 at 2.72 to 2.98 Å) [1 more O at 3.15 Å]", "Bi": "5 O (3 at 2.08 to 2.22, 1 at 2.52 and 1 at 2.94 Å), 1 Bi at 3.36 Å and 2 Ca at 3.36 and 3.39 Å", "O1": "4 Bi (2 at 2.22 and 2 at 2.94 Å, the nearest two 180° apart) and 2 Ca at 2.78 Å", "O2": "2 Bi at 2.11 and 2.52 Å and 3 Ca (1 at 2.40, 1 at 2.72 and 1 at 2.98 Å)", "O3": "1 Bi at 2.08 Å and 3 Ca (1 at 2.27, 1 at 2.35 and 1 at 2.37 Å)"}, "shortest_distances_of_other_pairs_Å": {"Ca–Ca": 3.52}, "lowest_mixture_of_other_formulas": [{"formula": "CaBi2O4", "space_group": "C2/c", "share_of_atoms": 0.778, "formation_energy_eV_per_atom": -1.875, "structure_is_from": "the Materials Project"}, {"formula": "CaO", "space_group": "Fm-3m", "share_of_atoms": 0.222, "formation_energy_eV_per_atom": -3.219, "structure_is_from": "the Materials Project"}], "energy_above_that_mixture_meV_per_atom": 51}, "measured": ["Measured on Ca2Bi2O5 (P-1): density 6.468 g/cm³ (from XRD lattice parameters)."], "structure": {"cell": {"a": 7.034, "b": 6.665, "c": 6.243, "beta": 104.15}, "sites": [["Ca", "4e", 0.3892, 0.0811, 0.2093], ["Bi", "4e", 0.1235, 0.6187, 0.2297], ["O", "2a", 0, 0, 0], ["O", "4e", 0.3104, 0.6779, 0.9396], ["O", "4e", 0.3339, 0.1041, 0.8197]], "relaxed_in": "r²SCAN", "before_relaxation": {"source": "a guess, made by putting other elements into another crystal's structure, and relaxing or resizing it with learned potentials", "space_group": "P2_1/c", "cell": {"a": 7.18, "b": 6.631, "c": 6.182, "beta": 102.77}, "sites": [["Ca", "4e", 0.3919, 0.0802, 0.2098], ["Bi", "4e", 0.1299, 0.6153, 0.229], ["O", "2a", 0, 0, 0], ["O", "4e", 0.3116, 0.679, 0.9371], ["O", "4e", 0.3379, 0.1056, 0.8216]]}}, "notes_on_the_results": {"notes": ["A learned potential took the relaxation's first steps, and DFT finished it. Its relaxation looked for no distortion of lower symmetry, except any that an order of spins or orbitals brings. A separate calculation of its harmonic phonons, in the same method, gave an imaginary mode. That may mean that the crystal would distort at 0 K. These values are for the structure as given.", "Through its 7 O, Ca shares a face with 1 Bi, edges with 6 Ca and 2 Bi, and corners with 1 Ca and 6 Bi. Through its 5 O, Bi shares a face with 1 Ca, edges with 2 Ca and 2 Bi, and corners with 6 Ca and 4 Bi (Bi–O–Bi 94 to 180°).", "Another structure of this formula, one from the Materials Project in space group P-1, lies 44 meV per atom below the crystal. That structure has a formation energy of −2.166 eV per atom and 16.6 Å³ per atom, and is listed with 54 atoms in its primitive cell. On its own mesh of k-points, that structure's gap is 3.1 eV in r²SCAN. The Materials Project or the COD lists a sample in that space group.", "The relaxed crystal is itself among the listed phases, one built by analogy with a form of Ba₂Bi₂O₅.", "No moments survive from a start with parallel spins.", "The band gap is direct, at Γ.", "Without spin–orbit coupling, a wide gap in r²SCAN of an oxide of Bi is typically within about 10% of the measured edge of absorption."]}, "run_times": {"relaxation_and_ground_state": ["The learned potential PET-MAD, first guess at the structure, which DFT may not use (18 atoms): 12 s on 4 vCPUs (Intel Xeon).", "r²SCAN single point, 2 runs (18 atoms): 8 s (24 k-points) and 15 s (36 k-points, spin-polarised) on 4 vCPUs (AMD EPYC).", "r²SCAN single point (18 atoms, 150 k-points): 6 s on 16 vCPUs (AMD EPYC).", "r²SCAN relaxation (18 atoms, 36 k-points, 8 steps): 10 s on 16 vCPUs (AMD EPYC).", "r²SCAN single point with band energies (18 atoms, 36 k-points, bands at 99 k-points): 13 s on 16 vCPUs (AMD EPYC).", "r²SCAN single point with band energies (18 atoms, 36 k-points, bands at 5 k-points): 13 s on 4 vCPUs (AMD EPYC).", "r²SCAN+SOC single point with band energies, 2 runs (18 atoms, 24 k-points): 13 s (bands at 12 k-points) and 13 s (with a search for the band edges over many further k-points) on 16 vCPUs (AMD EPYC).", "Together these used 18 vCPU-minutes."]}}